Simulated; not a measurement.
{"formula": "AcAlV2O8", "space_group": "P-3m1", "property": "relaxed structure and formation energy", "method": {"name": "r²SCAN", "program": "dft", "known_error": "On oxides and halides in our tests, it missed measured formation enthalpies by 0.07 eV per atom and volumes by 1% on average."}, "notes": ["A learned potential took the relaxation's first steps, and DFT finished it. No distortion of lower symmetry was looked for, except any that an order of spins or orbitals brings, so the crystal may be unstable against one.", "The values with spin–orbit coupling rest on a further run, with no atom moved. All the others leave it out.", "The hull is built from a list of measured and predicted phases of these elements, in the same method. Most of those were relaxed by a learned potential and then loosely by DFT, which in a few left the potential's cell as it was.", "In our tests the cohesive energies of 22 transition metals missed by 0.4 eV per atom on average, and a compound carries its elements' errors in proportion.", "A label such as O1 counts that element's sites, in the structure's order.", "The formation energy is relative to fcc Al, fcc Ac, bcc V and O₂ molecules.", "Our list of phases has no other structure of this formula, so none was compared.", "Actinium has no stable isotope, so this crystal is radioactive.", "In our tests on thirteen oxides of pentavalent V, the gap in r²SCAN was from 13% narrower than the measured one to 30% wider, and more often wider."], "values": {"formation_energy_eV_per_atom": -3.063, "energy_above_hull_meV_per_atom": 11, "cohesive_energy_eV_per_atom": 6.33, "band_gap_eV": 3.62, "gap_is_direct": false, "least_direct_gap_eV": 3.65, "density_g_per_cm3": 4.76, "volume_Å3_per_atom": 14.08, "magnetic_order": "none", "formation_energy_with_spin_orbit_eV_per_atom": -3.061, "band_gap_with_spin_orbit_eV": 3.62, "least_direct_gap_with_spin_orbit_eV": 3.65, "dimensions_of_bonding": 3, "is_polar": false, "nearest_neighbours_Å": {"V–O": 1.67, "Al–O": 1.88, "Ac–O": 2.63}, "neighbours": {"Al": "6 O at 1.88 Å [AlO₆ octahedron, angles 85 to 95°]", "Ac": "12 O (6 at 2.63 and 6 at 3.11 Å)", "V": "4 O (1 at 1.67 and 3 at 1.71 Å) [VO₄ tetrahedron, angles 106 to 113°]", "O1": "1 V at 1.67 Å and 3 Ac at 3.11 Å", "O2": "1 V at 1.71 Å, 1 Al at 1.88 Å (V–O–Al 158°) and 1 Ac at 2.63 Å"}, "shortest_distances_of_other_pairs_Å": {"Al–Ac": 3.36, "Al–V": 3.52, "Ac–V": 3.55}, "lowest_mixture_of_other_formulas": [{"formula": "AcVO4", "space_group": "I4_1/amd", "share_of_atoms": 0.5, "formation_energy_eV_per_atom": -3.292, "structure_is_by_analogy": true}, {"formula": "AlVO4", "space_group": "P-1", "share_of_atoms": 0.5, "formation_energy_eV_per_atom": -2.858, "structure_is_from": "the Materials Project"}], "energy_above_that_mixture_meV_per_atom": 11}, "structure": {"cell": {"a": 5.388, "c": 6.721}, "sites": [["Al", "1a", 0, 0, 0], ["Ac", "1b", 0, 0, 0.5], ["V", "2d", "1/3", "2/3", 0.246], ["O", "2d", "1/3", "2/3", 0.4948], ["O", "6i", 0.1573, 0.8427, 0.1749]], "relaxed_in": "r²SCAN", "before_relaxation": {"source": "a calculated one from the Alexandria database", "space_group": "P-3m1", "cell": {"a": 5.473, "c": 6.748}, "sites": [["Al", "1a", 0, 0, 0], ["Ac", "1b", 0, 0, 0.5], ["V", "2d", "1/3", "2/3", 0.2467], ["O", "2d", "1/3", "2/3", 0.4987], ["O", "6i", 0.156, 0.844, 0.1765]]}}, "notes_on_the_results": {"notes": ["Through its 6 O, Al shares faces with 2 Ac, and corners with 6 V. Through its 12 O, Ac shares faces with 2 Al, and edges with 6 Ac and 6 V. Through its 4 O, V shares edges with 3 Ac, and corners with 3 Al.", "No moments survive from a start with parallel spins.", "The band gap is indirect, from Γ to a point near k = (0.39, 0, 0.27). The least direct gap lies at Γ. Here k is in the reciprocal axes of the conventional cell."]}, "run_times": {"relaxation_and_ground_state": ["The learned potential PET-OMat, first guess at the structure, which DFT may not use (12 atoms): 11 s on 4 vCPUs (AMD EPYC).", "r²SCAN single point, 3 runs (12 atoms): from 9 s (36 k-points) to 29 s (72 k-points, spin-polarised) on 4 vCPUs (Intel Xeon), summing to 63 s.", "r²SCAN relaxation (12 atoms, 72 k-points, 7 steps): 65 s on 4 vCPUs (Intel Xeon).", "r²SCAN single point with band energies, 2 runs (12 atoms, 72 k-points): 15 s (bands at 19 k-points) and 23 s (bands at 61 k-points) on 4 vCPUs (Intel Xeon).", "r²SCAN+SOC single point with band energies (12 atoms, 36 k-points, bands at 9 k-points): 67 s on 4 vCPUs (Intel Xeon).", "Together these used 16 vCPU-minutes."]}}